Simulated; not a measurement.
{"series": "Ions by the loss of SiMe3 from Ge(SiMe3)X3, in the gas", "what_changes": "the ligand X", "about": "These values are gathered from the members' own records, and the series may have further members that aren't given here. A pair of members is compared in the methods that have both. The methods disagree on it if two put it in opposite orders, each by more than any stated margin, and it's otherwise too close to tell if one is within that margin. Signs are counted likewise. A percentage is null where the mean size is within the margin. Agreement between methods doesn't show that they're right.", "quantities": [{"quantity": "the threshold at 0 K of dissociative attachment, with the electron on what is lost, in eV", "methods_and_checks": ["A threshold is the least energy that an electron has to bring for the parts at rest, with no barrier or resonance calculated, and a negative one means that the step gives out energy. Single points in PySCF, in a triple-zeta basis with diffuse functions (quadruple zeta for CCSD(T)), on ωB97X-D3(BJ) structures, with a shared spin–orbit shift and, unless the value is vertical, zero-point energy. A member may never have been made. Each ion has the lowest form that any start reached. Other isomers weren't searched for, and may lie lower. Thresholds of attachment aren't checked against measurements."], "members": [{"member": "e⁻ + GeH3(SiMe3) → GeH3 + SiMe3⁻ (X = H)", "ωB97M-V": 2.35, "PBE0-D3(BJ)": 2.45, "r²SCAN-D4": 2.37, "B2GP-PLYP-D3(BJ)": 2.49, "CCSD(T)": 2.35}, {"member": "e⁻ + GeMe3(SiMe3) → GeMe3 + SiMe3⁻ (X = Me)", "ωB97M-V": 2.36, "PBE0-D3(BJ)": 2.44, "r²SCAN-D4": 2.34, "B2GP-PLYP-D3(BJ)": 2.5}, {"member": "e⁻ + Ge(SiMe3)Cl3 → GeCl3 + SiMe3⁻ (X = Cl)", "ωB97M-V": 2.53, "PBE0-D3(BJ)": 2.61, "r²SCAN-D4": 2.5, "B2GP-PLYP-D3(BJ)": 2.7}], "agreement": {"margin": 0.05, "all methods": {"on_each_member's_sign": {"agree": 3, "disagree": 0}, "on_each_pair's_order": {"agree": 2, "disagree": 0, "too_close_to_tell": 1}}, "PBE0-D3(BJ) against ωB97M-V": {"on_each_member's_sign": {"agree": 3, "disagree": 0}, "on_each_pair's_order": {"agree": 2, "disagree": 0, "too_close_to_tell": 1}, "mean_difference": 0.0867, "mean_absolute_difference_as_percent_of_the_mean_size": 3.6, "mean_absolute_difference_in_changes_between_members_as_percent_of_their_mean_size": 11.1}, "r²SCAN-D4 against ωB97M-V": {"on_each_member's_sign": {"agree": 3, "disagree": 0}, "on_each_pair's_order": {"agree": 2, "disagree": 0, "too_close_to_tell": 1}, "mean_difference": -0.01, "mean_absolute_difference_as_percent_of_the_mean_size": 1.0, "mean_absolute_difference_in_changes_between_members_as_percent_of_their_mean_size": 27.8}, "B2GP-PLYP-D3(BJ) against ωB97M-V": {"on_each_member's_sign": {"agree": 3, "disagree": 0}, "on_each_pair's_order": {"agree": 2, "disagree": 0, "too_close_to_tell": 1}, "mean_difference": 0.15, "mean_absolute_difference_as_percent_of_the_mean_size": 6.2, "mean_absolute_difference_in_changes_between_members_as_percent_of_their_mean_size": 16.7}}}, {"quantity": "the threshold at 0 K of dissociative ionisation, in eV", "methods_and_checks": ["A threshold is the least energy that an electron has to bring for the parts at rest, with no barrier or resonance calculated, and a negative one means that the step gives out energy. Single points in PySCF, in a triple-zeta basis with diffuse functions (quadruple zeta for CCSD(T)), on ωB97X-D3(BJ) structures, with a shared spin–orbit shift and, unless the value is vertical, zero-point energy. A member may never have been made. Each ion has the lowest form that any start reached. Other isomers weren't searched for, and may lie lower. The check that follows covers only the members that are marked as within it. On 16 measured thresholds of dissociative ionisation (of halomethanes, three hydrides and three carbonyls), ωB97M-V is off by a mean of 0.25 eV (2.1%), which passes the limit of 3% that was set beforehand, as do its trends."], "members": [{"member": "e⁻ + GeH3(SiMe3) → GeH3⁺ + SiMe3 + 2 e⁻ (X = H)", "ωB97M-V": 11.17, "PBE0-D3(BJ)": 11.18, "r²SCAN-D4": 11.21, "B2GP-PLYP-D3(BJ)": 11.16, "CCSD(T)": 11.24}, {"member": "e⁻ + GeMe3(SiMe3) → GeMe3⁺ + SiMe3 + 2 e⁻ (X = Me)", "ωB97M-V": 9.51, "PBE0-D3(BJ)": 9.42, "r²SCAN-D4": 9.39, "B2GP-PLYP-D3(BJ)": 9.53}, {"member": "e⁻ + Ge(SiMe3)Cl3 → GeCl3⁺ + SiMe3 + 2 e⁻ (X = Cl)", "ωB97M-V": 11.94, "PBE0-D3(BJ)": 11.85, "r²SCAN-D4": 11.78, "B2GP-PLYP-D3(BJ)": 11.93}], "agreement": {"margin": 0.05, "all methods": {"on_each_member's_sign": {"agree": 3, "disagree": 0}, "on_each_pair's_order": {"agree": 3, "disagree": 0}}, "PBE0-D3(BJ) against ωB97M-V": {"on_each_member's_sign": {"agree": 3, "disagree": 0}, "on_each_pair's_order": {"agree": 3, "disagree": 0}, "mean_difference": -0.0567, "mean_absolute_difference_as_percent_of_the_mean_size": 0.6, "mean_absolute_difference_in_changes_between_members_as_percent_of_their_mean_size": 4.1}, "r²SCAN-D4 against ωB97M-V": {"on_each_member's_sign": {"agree": 3, "disagree": 0}, "on_each_pair's_order": {"agree": 3, "disagree": 0}, "mean_difference": -0.08, "mean_absolute_difference_as_percent_of_the_mean_size": 1.0, "mean_absolute_difference_in_changes_between_members_as_percent_of_their_mean_size": 8.2}, "B2GP-PLYP-D3(BJ) against ωB97M-V": {"on_each_member's_sign": {"agree": 3, "disagree": 0}, "on_each_pair's_order": {"agree": 3, "disagree": 0}, "mean_difference": 0.0, "mean_absolute_difference_as_percent_of_the_mean_size": 0.1, "mean_absolute_difference_in_changes_between_members_as_percent_of_their_mean_size": 1.2}}}, {"quantity": "the threshold at 0 K of dissociative attachment, with the electron on what remains, in eV", "methods_and_checks": ["A threshold is the least energy that an electron has to bring for the parts at rest, with no barrier or resonance calculated, and a negative one means that the step gives out energy. Single points in PySCF, in a triple-zeta basis with diffuse functions (quadruple zeta for CCSD(T)), on ωB97X-D3(BJ) structures, with a shared spin–orbit shift and, unless the value is vertical, zero-point energy. A member may never have been made. Each ion has the lowest form that any start reached. Other isomers weren't searched for, and may lie lower. Thresholds of attachment aren't checked against measurements."], "members": [{"member": "e⁻ + GeH3(SiMe3) → GeH3⁻ + SiMe3 (X = H)", "ωB97M-V": 1.64, "PBE0-D3(BJ)": 1.59, "r²SCAN-D4": 1.48, "B2GP-PLYP-D3(BJ)": 1.74, "CCSD(T)": 1.65}, {"member": "e⁻ + GeMe3(SiMe3) → GeMe3⁻ + SiMe3 (X = Me)", "ωB97M-V": 2.06, "PBE0-D3(BJ)": 2.06, "r²SCAN-D4": 1.89, "B2GP-PLYP-D3(BJ)": 2.12}, {"member": "e⁻ + Ge(SiMe3)Cl3 → GeCl3⁻ + SiMe3 (X = Cl)", "ωB97M-V": -0.42, "PBE0-D3(BJ)": -0.41, "r²SCAN-D4": -0.53, "B2GP-PLYP-D3(BJ)": -0.33}], "agreement": {"margin": 0.05, "all methods": {"on_each_member's_sign": {"agree": 3, "disagree": 0}, "on_each_pair's_order": {"agree": 3, "disagree": 0}}, "PBE0-D3(BJ) against ωB97M-V": {"on_each_member's_sign": {"agree": 3, "disagree": 0}, "on_each_pair's_order": {"agree": 3, "disagree": 0}, "mean_difference": -0.0133, "mean_absolute_difference_as_percent_of_the_mean_size": 1.5, "mean_absolute_difference_in_changes_between_members_as_percent_of_their_mean_size": 2.4}, "r²SCAN-D4 against ωB97M-V": {"on_each_member's_sign": {"agree": 3, "disagree": 0}, "on_each_pair's_order": {"agree": 3, "disagree": 0}, "mean_difference": -0.147, "mean_absolute_difference_as_percent_of_the_mean_size": 10.7, "mean_absolute_difference_in_changes_between_members_as_percent_of_their_mean_size": 2.4}, "B2GP-PLYP-D3(BJ) against ωB97M-V": {"on_each_member's_sign": {"agree": 3, "disagree": 0}, "on_each_pair's_order": {"agree": 3, "disagree": 0}, "mean_difference": 0.0833, "mean_absolute_difference_as_percent_of_the_mean_size": 6.1, "mean_absolute_difference_in_changes_between_members_as_percent_of_their_mean_size": 1.6}}}]}